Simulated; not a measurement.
{"formula": "BaBiF7", "space_group": "Pa-3", "property": "band gap", "method": {"name": "HSE06, without phonons or spin–orbit coupling, but for the values that name the coupling", "program": "dft"}, "notes": ["The change that spin–orbit coupling makes to the gap is from HSE06 made self-consistent with it.", "Coordinates of k are in the reciprocal axes of the conventional cell."], "values": {"band_gap_eV": 4.27, "gap_type": "direct", "valence_top_at": "Γ", "conduction_bottom_at": "Γ", "least_direct_gap_eV": 4.27, "band_gap_with_spin_orbit_eV": 4.31, "least_direct_gap_with_spin_orbit_eV": 4.31}, "structure": {"cell": {"a": 10.051}, "sites": [["Ba", "4a", 0, 0, 0], ["Ba", "4b", 0.5, 0.5, 0.5], ["Bi", "8c", 0.2225, 0.2225, 0.2225], ["F", "8c", 0.3396, 0.3396, 0.3396], ["F", "24d", 0.0466, 0.1158, 0.2552], ["F", "24d", 0.097, 0.1268, 0.7729]], "relaxed_in": "r²SCAN", "starting_structure": "a guess, made by putting other elements into another crystal's structure, and relaxing or resizing it with learned potentials"}, "ground_state": {"method": "r²SCAN", "program": "dft", "energy_above_hull_meV_per_atom": 0, "band_gap_eV": 2.84, "band_gap_with_spin_orbit_eV": 2.88, "magnetic_order": "none"}, "notes_on_the_results": {"notes": ["The valence bands are as high at a point near k = (0.22, 0, 0), to within 0.01 eV."], "on_the_method": {"known_error": "In our tests on ten ionic halides to which it gave 4 to 6 eV, HSE06 was 1.1 to 2.6 eV narrower than the measured band gap."}}, "run_times": {"this_property": ["HSE06 single point with band energies, 2 runs (72 atoms, bands at 1 k-point): 23 s (4 k-points) and 34 s (2×2×2 k-mesh) on 32 vCPUs (AMD EPYC).", "HSE06+SOC single point with band energies (72 atoms, 4 k-points, bands at 1 k-point): 2.3 min on 32 vCPUs (AMD EPYC).", "Together these used 1.7 vCPU-hours."]}}